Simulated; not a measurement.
{"formula": "TaNiSi", "space_group": "Pnma", "property": "electric field gradients and quadrupole couplings", "method": {"name": "r²SCAN", "program": "our DFT code", "known_error": "In our tests on 74 crystals, 83 quadrupole couplings of various elements lay typically 10% from the measured ones, and within 25% four times in five, though small ones can be far off."}, "notes": ["The gradients are for atoms at rest. Vzz is the tensor's principal value of largest size. A coupling is the size of eQVzz/h, for the isotope's tabulated quadrupole moment Q (Stone, IAEA, INDC(NDS)-0833, 2021).", "Spin–orbit coupling is left out, which can move the gradients at and beside Ta. In our tests it moved some heavy elements' by next to nothing, and Bi's in Bi₂Se₃ by over half.", "The gradient at Ni is less sure than the known error says. In our repeats of gradients over 0.3 × 10²¹ V/m² that passed our other checks, our DFT code's and VASP's sizes differed by over a quarter at 17 of 48 sites of Ni and 12 of 44 of Ir, against 4% of all others."], "caution": "Some of these results are doubtful; see the notes after them.", "values": {"sites": {"Ta": {"Vzz_1e21_V_per_m2": 9.94, "asymmetry": 0.47, "isotope": "181Ta", "quadrupole_coupling_size_MHz": 762, "highest_NQR_line_MHz": 159}, "Ni": {"Vzz_1e21_V_per_m2": 2.0, "asymmetry": 0.21, "Vzz_axis": "towards a neighbouring Si", "isotope": "61Ni", "quadrupole_coupling_size_MHz": 7.84, "highest_NQR_line_MHz": 3.95}, "Si": {"Vzz_1e21_V_per_m2": 1.99, "asymmetry": 0.03}}}, "structure": {"cell": {"a": 6.18, "b": 3.668, "c": 7.011}, "sites": [["Ta", "4c", 0.0163, 0.25, 0.1769], ["Ni", "4c", 0.1562, 0.25, 0.5704], ["Si", "4c", 0.2828, 0.25, 0.8856]], "relaxed_in": "r²SCAN", "starting_structure": "a calculated one from the Materials Project"}, "ground_state": {"method": "r²SCAN", "program": "our DFT code", "energy_above_hull_meV_per_atom": 0, "magnetic_order": "none"}, "notes_on_the_results": {"notes": ["By Löwdin's projections, Ni's d orbitals hold 8.85 electrons, and dxy + dx²−y² − (dxz + dyz)/2 − dz² is +0.05, with z along the axis of Vzz. These counts move charge from anions to cations, so they compare only between sites with like neighbours, and to about 0.03 electron. A positive imbalance makes Vzz more positive, but uneven p orbitals, which aren't counted, often outweigh it.", "At Ta and Si, a coarser mesh of k-points may change the gradient by up to a quarter, or by 0.04 × 10²¹ V/m² where it is small."]}, "run_times": {"this_property": ["Our DFT code, r²SCAN single point with electric field gradients (12 atoms, 1,232 k-points): 15 s on 16 vCPUs (AMD EPYC).", "Our DFT code, r²SCAN single point with electric field gradients (12 atoms, 540 k-points): 25 s on 4 vCPUs (AMD EPYC).", "Our DFT code, r²SCAN single point (12 atoms, 540 k-points): 33 s on 4 vCPUs (AMD EPYC).", "Together these used 7.9 vCPU-minutes."]}}